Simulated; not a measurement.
{"formula": "PtIrS4", "space_group": "C2/m", "property": "Mössbauer parameters", "of": {"nucleus": "193Ir"}, "method": {"name": "r²SCAN+rVV10", "program": "dft", "known_error": "These runs use's own PAW data, which differ from the ground state's."}, "notes": ["Spin–orbit coupling is left out, which can move the gradients at and beside Pt and Ir. In our tests it moved some heavy elements' by next to nothing, and Bi's in Bi₂Se₃ by over half."], "values": {"sites": {"Ir": {"isomer_shift_mm_per_s": -0.22, "quadrupole_splitting_mm_per_s": 1.99, "Vzz_1e21_V_per_m2": 12.8, "asymmetry": 0.11, "Vzz_axis": "at 59° to its shortest bond (to S)"}}}, "structure": {"cell": {"a": 11.392, "b": 3.543, "c": 6.159, "beta": 122.69}, "sites": [["Pt", "2a", 0, 0, 0], ["Ir", "2d", 0, 0.5, 0.5], ["S", "4i", 0.1254, 0, 0.7889], ["S", "4i", 0.3745, 0, 0.7043]], "relaxed_in": "r²SCAN+rVV10", "starting_structure": "a calculated one from the Alexandria database"}, "ground_state": {"method": "r²SCAN+rVV10", "program": "dft", "energy_above_hull_meV_per_atom": 64, "magnetic_order": "none"}, "notes_on_the_results": {"notes": ["The parameters are for atoms at rest. Velocities are for the γ ray of 73 keV. The splitting has the sign of eQVzz, for the ground level's tabulated quadrupole moment Q of +751 mb (Stone, IAEA, INDC(NDS)-0833, 2021).", "By Löwdin's projections in the DFT code, Ir's d orbitals hold 7.78 electrons, and dxy + dx²−y² − (dxz + dyz)/2 − dz² is 0.00, with z along the axis of Vzz. These counts move charge from anions to cations, so they compare only between sites with like neighbours, and to about 0.03 electron. A positive imbalance makes Vzz more positive, but uneven p orbitals, which aren't counted, often outweigh it.", "The isomer shift is against Ir metal, from the density at the nucleus by a straight line that is fitted to the measured shifts of 7 sites. So few sites make the known error itself unsure, and five of them are complex ions, which we calculated in salts of our own choice."]}, "run_times": {"this_property": ["r²SCAN+rVV10 single point with electric field gradients (6 atoms, 4,563 k-points): 92 s on 4 vCPUs (Intel Xeon).", "r²SCAN+rVV10 single point with electric field gradients on a coarser k-mesh as a check (6 atoms, 1,728 k-points): 26 s on 4 vCPUs (Intel Xeon).", "r²SCAN+rVV10 single point (6 atoms, 864 k-points): 9 s on 16 vCPUs (AMD EPYC).", "Together these used 10 vCPU-minutes."]}}